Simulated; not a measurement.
{"formula": "Co", "space_group": "P4_132", "property": "core-level shift in X-ray photoemission", "of": {"line": "Co 2p", "reference": "CoTe₂, in space group 164"}, "method": {"name": "r²SCAN without spin–orbit coupling, with a core electron lifted to the Fermi level on one atom in a supercell of 40 atoms, and the valence electrons relaxed (ΔSCF). Our own script subtracts the reference crystal's result", "program": "VASP 6.6.1", "known_error": "Our only tests on magnets were ten lines of Fe, Co, Ni, NiO, Co₃Sn₂S₂, CuBi₂O₄ and VN (to which r²SCAN gives moments), of which divalent Cu's lay 1.5 eV below the measured one, and the others from 0.7 below to 0.4 above, while in ionic oxides without moments most lines were about 1 eV too high."}, "notes": ["The sites of Co are numbered as the structure lists them, and a value without a site is the mean over its atoms.", "A positive shift is a higher binding energy than the reference's. The initial-state part is from the level's depth in the ground state, and the screening part is positive where the hole is screened less well than in the reference. Satellites, vibrations and surfaces are left out.", "The level's depth is from the crystal's own cell, and the screening part from two runs of the supercell with the same settings, with the hole and without. There the hole's atom is a species of its own, and the others may have softer PAW files.", "The reference was calculated at its structure as relaxed in r²SCAN+rVV10.", "The remaining notes are on the crystal's structure and ground state.", "r²SCAN can give a metal moments that are too large, or that the real one lacks, and can choose the wrong order."], "caution": "The crystal's structure or ground state is in some doubt; see the notes after the results.", "values": {"binding_energy_from_the_fermi_level_eV": 778.48, "binding_energy_shift_eV": 0.42, "initial_state_part_eV": 1.03, "screening_part_eV": -0.61, "binding_energy_from_the_fermi_level_by_site_eV": {"Co1": 778.63, "Co2": 778.38}, "binding_energy_shift_by_site_eV": {"Co1": 0.57, "Co2": 0.32}, "initial_state_part_by_site_eV": {"Co1": 1.09, "Co2": 1.0}, "screening_part_by_site_eV": {"Co1": -0.53, "Co2": -0.67}, "counted_from": "the Fermi level", "reference_counted_from": "the Fermi level"}, "structure": {"cell": {"a": 6.02}, "sites": [["Co", "8c", 0.0558, 0.0558, 0.0558], ["Co", "12d", 0.125, 0.1991, 0.4491]], "relaxed_in": "r²SCAN", "starting_structure": "a calculated one from the Materials Cloud three-dimensional crystals database, as copied in the data set Massive Atomic Diversity"}, "ground_state": {"method": "r²SCAN", "program": "our DFT code", "energy_above_hull_meV_per_atom": 60, "magnetic_order": "ferromagnetic"}, "notes_on_the_results": {"notes": ["The spins were started in the crystal's ferromagnetic order. The reference, CoTe₂, is calculated with no moments allowed, so any shift includes what the moments themselves do. The calculated moment on Co, if it is real, would split the line into a multiplet. That is left out, since the level is averaged over both spins, so a spectrum's tallest peak may lie elsewhere. The hole changes its atom's valence moment from 1.9 to 0.7 μB at Co1 and from 2.0 to 0.7 μB at Co2. A real line then has satellites, and this is the energy of its best screened part.", "The remaining notes are on the crystal's structure and ground state.", "The crystal lies 60 meV per atom above another structure of this formula, one from the Materials Project in space group Im-3m.", "Another structure of this formula, a measured one (COD 9010968) in space group Fm-3m, lies 54 meV per atom below the crystal."]}, "run_times": {"this_property": ["VASP, r²SCAN ground state with its core levels, 2 runs: 1.9 min (3 atoms, 3,600 k-points) and 18 min (20 atoms, 500 k-points, spin-polarised) on 16 vCPUs (AMD EPYC).", "VASP, r²SCAN ΔSCF core-level binding energy from a ground state and a core-hole run, 3 runs: from 18 min (54 atoms, 25 k-points) to 58 min (40 atoms, 4×4×4 k-mesh, spin-polarised) on 16 vCPUs (AMD EPYC), summing to 1.9 h.", "Together these used 36 vCPU-hours.", "Its runs, timed or not, include those on its reference."]}}